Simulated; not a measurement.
{"formula": "Ba7Pd(BO3)6", "space_group": "R-3", "property": "band gap", "method": {"name": "HSE06, without phonons or spin–orbit coupling, but for the values that name the coupling", "program": "dft", "known_error": "We have no test on such crystals, and in our tests on nine compounds of Pd, Pt or Ir without moments, none an oxide, fluoride or chloride, HSE06 missed the measured gap by 0.3 eV on average, either way."}, "notes": ["If this gap lies between the filled and the empty d levels of Pd, excitations within that shell can absorb light far below it.", "HSE06's band edges were sought on its k-mesh, at points where the ground state's bands lie at or near their edges, and where its own levels pointed to a narrower gap. So a place that symmetry doesn't fix is usually taken from those bands, and is only rough.", "Coordinates of k are in the reciprocal axes of the conventional cell."], "structure": {"cell": {"a": 13.068, "c": 9.537}, "sites": [["Ba", "3a", 0, 0, 0], ["Ba", "18f", 0.0365, 0.4678, 0.2994], ["Pd", "3b", 0, 0, 0.5], ["B", "18f", 0.057, 0.1881, 0.2545], ["O", "18f", 0.0096, 0.254, 0.2056], ["O", "18f", 0.0278, 0.1485, 0.3949], ["O", "18f", 0.0345, 0.866, 0.179]], "relaxed_in": "r²SCAN", "starting_structure": "a guess, made by putting other elements into another crystal's structure, and relaxing or resizing it with learned potentials"}, "values": {"band_gap_eV": 3.01, "gap_type": "direct", "valence_top_at": "near k = (0, 0.47, 0.13)", "conduction_bottom_at": "near k = (0, 0.47, 0.13)", "least_direct_gap_eV": 3.01, "band_gap_with_spin_orbit_eV": 3.01}, "ground_state": {"method": "r²SCAN", "program": "dft", "energy_above_hull_meV_per_atom": 0, "band_gap_eV": 1.97, "magnetic_order": "none"}, "notes_on_the_results": {"notes": ["The conduction bands are as low at a point near k = (0.73, −0.53, 0.27), to within 0.01 eV.", "Spin–orbit coupling doesn't change the gap in r²SCAN on this structure, and so is taken not to change HSE06's."]}, "run_times": {"this_property": ["HSE06 single point with band energies (32 atoms, 3×3×3 k-mesh, bands at 5 k-points): 54 s on 16 vCPUs (AMD EPYC).", "r²SCAN+SOC single point with band energies (32 atoms, 3×3×3 k-mesh, with a search for the band edges over many further k-points): 23 s on 16 vCPUs (AMD EPYC).", "Together these used 21 vCPU-minutes.", "Of these, the runs added for a study of the band edges with spin–orbit coupling (methods run: r²SCAN+SOC) used 6.1 vCPU-minutes.", "A calculation may also rest on runs that weren't added for it."]}}